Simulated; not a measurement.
{"property": "migration barrier of a dopant or an impurity", "host": "TiO2", "host_structure": "rutile", "guest": "Zn", "defect": "interstitial Zn", "charge": 2, "unpaired_electrons": 0, "choice_of_charge": "A rough first look in r²SCAN tried the charges +2 and 0, and set aside 0, for which it had no lowest form that held its carriers. This one was taken as the only one left. It needn't be the stable one at a given Fermi level.", "definition": "The highest point of the lowest path that was found on which the guest can travel without end in at least one direction, counted from the defect's lowest form (a form is a relaxed local minimum), at a fixed charge and spin. As for diffusion in equilibrium, the path needn't pass through that form, though a guest that starts there has to get out of it first. The guest may take a host atom's site while that atom stays beside it (within 3.3 Å for the lowest form, unless the path has a lower one, and about 4.5 Å on the way, or 0.3 Å more in the larger cell). It leaves out the energy to form the defect, and any trapping at others.", "method": "Plane-wave PAW DFT in our DFT code, on the host's r²SCAN lattice, with the supercell fixed and all atoms free. Forms were relaxed from many starts and joined by climbing-image elastic bands, in r²SCAN at 420 eV, in 72 sites with one mean-value k-point. The search then went on from its low forms and hops in 270 sites with one mean-value k-point. In all it took 58 relaxations and 30 bands in r²SCAN. r²SCAN's barrier is from single points on the deciding structures, at 520 eV with 2×2×2 k-points. HSE06's adds to each of those the change from r²SCAN to HSE06 in the 72-site cell, where both relaxed the forms and the bands. HSE06 had no search of its own. The barrier has no spin polarisation. Single points at 420 eV, with the searches' k-points, then tested the lowest form and the highest saddle against r²SCAN's triplet and, if that lay under 2.5 eV above, against a start with opposite spins. Warnings about magnetism can come from those. A charged cell has a uniform background, and no correction, which would nearly cancel in a barrier. There is no zero-point, thermal, spin–orbit or added dispersion term.", "known_errors": "Against measured barriers of interstitials, r²SCAN missed 13 in covalent semiconductors, mostly silicon, by 0.11 eV on average (at worst 0.75 too low); 5 of H, Li and He in TiO₂, SnO₂ and In₂O₃ by 0.42 eV on average (at worst 1.15 too low); and 10 loosely measured ones, most in nitrides, by 0.43 eV on average (at worst 1.15 too low). HSE06 did about as well. None was of a halogen or in HfO₂, ZrO₂ or Al₂O₃, and a measured barrier can include trapping or be along a harder direction. The search can miss a lower form or path. A second one, with other random starts and twice the effort, moved 3 of 97 barriers by over 0.1 eV. VASP, on the same structures, came within 0.02 eV of 18 r²SCAN barriers of closed-shell defects in hosts with a gap, on average, and 0.11 at worst.", "migration_barrier_eV": {"r2SCAN": 0.06, "HSE06": 0.08}, "r2SCAN_barrier_is_for_travel": "along [0 0 1]", "directions": {"about": "These are r²SCAN's as relaxed, and those by extent count from form A. Directions and planes are in the conventional cell, and stand for their equivalents, which together may span more dimensions than one path does. All but the lowest had a lighter search, and so are upper bounds.", "r2SCAN_barriers_by_extent_of_travel_eV": {"along [0 0 1]": 0.06, "in all three dimensions": 1.11}}, "path": {"about": "Structures and energies here are r²SCAN's as relaxed, before the final single points, and energies count from form A. A letter stands for all of a form's copies by symmetry, and a hop may be taken either way. Up to five of the lowest forms are listed, with those on the path. Other atoms than those named may lie well off their sites.", "forms": {"A": {"r2SCAN_energy_eV": 0.0, "is": "Zn between the sites. Nearest to the guest are 2 O at 1.87 Å and 4 O at 2.12 to 2.15 Å."}, "B": {"r2SCAN_energy_eV": 0.22, "is": "Zn between the sites, with a displaced Ti atom 3.2 Å from it. Nearest to the guest are 3 O at 1.84 to 1.88 Å and 1 O at 2.08 Å."}, "C": {"r2SCAN_energy_eV": 0.25, "is": "Zn 0.7 Å from a site of Ti, with a displaced Ti atom 2.7 Å from it. Nearest to the guest are 3 O at 1.88 Å."}}, "hops": [{"hop": 1, "between": ["A", "A"], "largest_moves": "Zn by 1.4 Å", "r2SCAN_energies_along_it_eV": [0.0, 0.04, 0.06, 0.04, 0.0], "is_the_highest": true}], "a_sequence_of_hops_that_repeats": [1], "at_the_highest_saddle": "Nearest to the guest are 4 O at 1.90 Å."}, "r2SCAN_as_relaxed_by_sites_in_the_supercell_eV": {"72": 0.08, "270": 0.07, "72, for the larger cell's form and saddle": 0.12}, "structures": {"about": "The cells are the host's r²SCAN ones. The atoms are those within 4.5 Å of the guest, in Å from it, as r²SCAN relaxed them. The saddle needn't lie beside the lowest form.", "space_group": "P4_2/mnm (136)", "conventional_cell_ang": [[4.597, 0.0, 0.0], [0.0, 4.597, 0.0], [0.0, 0.0, 2.953]], "supercell_ang": [[13.791, 0.0, 0.0], [0.0, 13.791, 0.0], [0.0, 0.0, 14.767]], "lowest_form": ["Zn 0.00 0.00 0.00", "O -1.02 -1.57 0.02", "O 1.02 1.57 0.02", "O 1.38 -0.84 -1.38", "O -1.38 0.84 -1.38", "O 1.38 -0.83 1.42", "O -1.38 0.84 1.42", "Ti -2.65 -0.03 0.02", "Ti 2.65 0.03 0.02", "Ti -0.05 -2.50 -1.47", "Ti 0.05 2.50 -1.47", "Ti -0.05 -2.49 1.52", "Ti 0.05 2.49 1.52", "O 0.91 -3.22 0.02", "O -0.91 3.22 0.02", "O -0.89 -1.41 -2.91", "O 0.89 1.42 -2.91", "O -0.89 -1.41 2.95", "O 0.89 1.42 2.95", "Ti 2.19 -0.04 -2.89", "Ti -2.19 0.04 -2.89", "Ti -2.18 0.04 2.94", "Ti 2.19 -0.04 2.94", "O -3.25 -0.89 -1.51", "O 3.25 0.90 -1.51", "O -3.25 -0.89 1.55", "O 3.25 0.90 1.55", "O 3.76 -1.41 0.02", "O -3.76 1.41 0.02", "O -1.40 -3.76 -1.47", "O 1.40 3.77 -1.47", "O -1.40 -3.76 1.51", "O 1.40 3.76 1.51", "O 0.91 -3.20 -2.94", "O -0.91 3.20 -2.94", "O 0.91 -3.20 2.99", "O -0.91 3.20 2.99"], "highest_saddle": ["Zn 0.00 0.00 0.00", "O -0.95 1.48 0.72", "O 0.95 -1.48 0.72", "O 1.48 0.95 -0.74", "O -1.48 -0.95 -0.74", "O -1.41 -0.87 2.14", "O 1.41 0.87 2.14", "Ti 2.60 -0.01 0.76", "Ti -2.60 0.00 0.76", "Ti 0.00 -2.60 -0.78", "Ti 0.00 2.60 -0.78", "O 0.87 -1.41 -2.17", "O -0.87 1.41 -2.17", "Ti -0.05 2.34 2.21", "Ti 0.05 -2.34 2.21", "Ti -2.33 -0.05 -2.23", "Ti 2.33 0.05 -2.23", "O 0.90 3.23 0.75", "O -0.90 -3.23 0.75", "O 3.23 -0.90 -0.77", "O -3.23 0.90 -0.77", "O -0.89 1.39 3.67", "O 0.89 -1.39 3.67", "O -3.24 0.90 2.25", "O 3.24 -0.90 2.25", "O 1.39 0.89 -3.69", "O -1.39 -0.89 -3.69", "O 0.90 3.24 -2.27", "O -0.90 -3.24 -2.27", "O 3.77 1.40 0.73", "O -3.77 -1.40 0.73", "O -1.40 3.77 -0.75", "O 1.40 -3.77 -0.75", "Ti -2.20 -0.06 3.65", "Ti 2.20 0.06 3.65", "Ti 0.06 -2.21 -3.68", "Ti -0.06 2.21 -3.68"]}, "warnings_in_any_run_including_those_set_aside": {"cutoff_below_recommended": "The cutoff of 420 eV is below the recommended 500 eV.", "neb_end_point": "The last end point is at least 0.031 eV higher than another geometry on the same side of the energy maximum, so the barrier from this end point is underestimated.", "lost_moment": "An atom or the cell lost its initial magnetic moment.", "no_starting_moments": "The calculation may have missed a lower-energy magnetic state."}, "run_times": ["a first look at one charge, with several r²SCAN relaxations side by side, in our DFT code (73 atoms): 102 s on 16 vCPUs (AMD EPYC).", "a stretch of the search, which is many r²SCAN relaxations and elastic bands, in our DFT code, 2 runs (73 to 271 atoms): 2,097 to 5,102 s each on 16 vCPUs (AMD EPYC).", "r²SCAN single point, in our DFT code, 2 runs (73 atoms): 15 to 17 s each on 16 vCPUs (AMD EPYC).", "r²SCAN single point, at the higher cutoff and on the finer mesh, in our DFT code, 2 runs (271 atoms): 319 to 354 s each on 16 vCPUs (AMD EPYC).", "relaxations in r²SCAN and then in HSE06, in our DFT code (73 atoms): 54 s on 16 vCPUs (AMD EPYC).", "elastic bands in r²SCAN and then in HSE06, with their ends' relaxations, in our DFT code (73 atoms): 350 s on 16 vCPUs (Intel Xeon).", "HSE06 single point, in our DFT code (73 atoms): 44 s on 16 vCPUs (AMD EPYC).", "r²SCAN single points that test a closed shell against spin-polarised states, in our DFT code, 3 runs (73 to 271 atoms): 39 to 693 s each on 16 vCPUs (AMD EPYC)."]}